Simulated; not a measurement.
{"material": "amorphous SiO₂/largely crystalline HfO₂ with an oxide layer of Pm, at 10.9×10¹⁴ cations/cm²", "family": "thinner and thicker dipole layers between amorphous silica and largely crystalline hafnia", "design": {"dopant": "Pm", "codopant": null, "share": 50, "cations": 12}, "added_cations_1e14_per_cm2": {"Pm": 10.88}, "method": "Learned potentials made this structure. NEP89 quenched the two films, and PET-MAD relaxed them, and then, with every mass set to 25 u, melted the middle of the stack at 5000 K, held it at 3200 K for 4.5 ps, cooled it to 1400 K in 9 ps and then to 100 K, and relaxed it. r²SCAN in our DFT code at 500 eV (PAW, Γ point, dipole correction) then relaxed it for up to 12 steps, towards 0.12 eV/Å. Atoms tagged 0 stayed where the potentials put them, and those tagged 2 moved as one body. The undoped stacks' and crystalline oxides' values were calculated beforehand in our DFT code, with the same PAW files. A threshold shift is the vacuum step of a blank, which is the same stack with a layer of HfO₂, less this stack's. The learned potential is poor for open 4f shells, so it melted La in place of Pm, and only the DFT relaxation tells the two apart. There Pm is trivalent, with its 4f electrons held in the core, so their levels are left out of the gap. The blank's layer has as many cations as this one. What HSE06 adds to the blank is taken from a blank with eight. No cell was tested for whether bonds still join the silica to the hafnia.", "check_against_measurements": "At this dose the method failed its check. With La, Al and Y, mean shifts from the blank were 0.37 V off, where predicting no shift gives 0.29, though the three came out in the measured order. From the stack with no layer, which wasn't the check's zero, they were 0.20 V off. The measured values were interpolated or scaled from other doses, and the other elements and quantities are unchecked at this one. No measured shift was compared for Pm.", "limits": "There is no silicon channel, gate metal or fixed charge, and the layer was put at the interface by hand. The potentials have no explicit long-range electrostatics. PET-MAD's energies favour large dipoles more than r²SCAN's do, so it probably exaggerates differences between layers. The slab's free faces can set its gap. The melt's height is fixed by an assumed volume for each oxide, which the added thickness mostly repeats.", "note": "This is one small glass. Its step scatters from glass to glass by 0.6 to 1.2 V, depending on the layer, so only the mean of many is a prediction. A state's shares are as our DFT code divides it among the atoms, and another division would give other shares.", "caution": "Some of these results are doubtful; see the notes after them.", "zero_of_the_shifts": "The blank only adds HfO₂ to HfO₂, which should shift nothing, yet its vacuum step lies 0.41 ± 0.05 V from that of the stack with no layer, for an unknown cause. So the zero of these shifts is unsure by about that much, and those from the blank were mostly more negative than the measured ones.", "threshold_shift_of_all_cells_V": {"mean": -0.833, "standard_error": 0.078, "cells": 128, "mean_from_the_stack_with_no_layer": -0.423}, "r2SCAN": {"vacuum_step_hafnia_less_silica_eV": -0.524, "slab_gap_eV": 4.085, "highest_filled_state_shares": {"O": 0.95, "Si": 0.0, "Hf": 0.04, "Pm": 0.01}, "lowest_empty_state_shares": {"O": 0.58, "Si": 0.22, "Hf": 0.01, "Pm": 0.19}, "threshold_shift_V": -1.315, "largest_force_left_eV_per_angstrom": 0.104, "dopants": {"Pm": {"effective_coordination_number": 5.15, "oxygen_bond_angstrom": 2.361, "share_of_its_oxygens_on_Si": 0.5, "share_of_its_oxygens_on_Hf": 0.48}}, "Si_O_Si_bridges": 38, "oxygens_on_one_Si": 20, "O_O_bonds": 0}, "structure_from_the_learned_potentials": {"cell_angstrom": [10.5, 10.5, 31.0], "elements": "O O O O O Si Si O O O O O O O Si O O Si O O O Si Si Si Si O O Si O O O Si O Si O O O O O O O Si O O O Si O Si O O Si Si O O Si O Si O O Si Si O O O Si O Si O O Si O Si O O O O Hf Hf O Hf Hf O O O O O O O O Hf O O Hf Hf O Hf O Hf Hf O O O Hf O Hf Hf O Hf O Hf O O O O Hf O Hf Hf O Hf O Hf O Hf O O O O O O O O O O O O O O O Hf Hf Hf O O O Pm Pm Pm O Pm O Pm Pm O O O Pm Pm Pm Pm Pm O O Pm O O O O O O O O O O", "tags": "000100001100000111100001011101001111100100100110101111101101001110011110211212212211111222212122211111211222112122121222111211122212112221212112111111111111111111111111111111", "positions_angstrom": [[8.595, 2.858, 5.316], [7.49, 2.323, 7.626], [4.572, 2.184, 7.91], [5.249, 6.581, 10.994], [8.938, 7.068, 8.567], [7.246, 3.088, 6.217], [4.482, 1.883, 6.321], [7.182, 4.684, 6.499], [6.021, 2.763, 17.99], [4.292, 0.322, 9.852], [0.291, 10.341, 7.98], [3.583, 8.041, 5.864], [9.866, 8.601, 6.274], [5.073, 6.066, 6.428], [10.054, 2.414, 5.918], [0.488, 6.601, 13.804], [0.479, 3.66, 11.2], [4.138, 1.89, 9.504], [2.6, 2.239, 10.103], [5.875, 2.416, 5.637], [7.478, 7.368, 6.465], [3.532, 6.531, 6.468], [8.811, 2.454, 8.548], [6.114, 7.271, 9.842], [6.568, 6.095, 7.002], [9.056, 3.854, 9.444], [2.982, 8.649, 10.623], [5.0, 8.636, 14.659], [2.935, 6.519, 7.988], [3.392, 4.966, 10.061], [10.207, 0.818, 5.58], [3.209, 9.513, 6.451], [6.283, 8.796, 13.652], [0.053, 0.375, 13.256], [9.795, 8.976, 10.144], [0.773, 1.067, 11.878], [9.014, 1.14, 9.508], [2.65, 5.409, 5.654], [6.499, 6.269, 8.623], [7.156, 2.504, 15.581], [4.184, 0.282, 6.076], [2.167, 3.931, 6.195], [0.858, 5.582, 9.478], [8.343, 9.506, 8.093], [10.048, 2.59, 7.528], [9.023, 7.502, 10.094], [5.003, 4.366, 12.2], [9.527, 10.202, 8.99], [9.516, 6.146, 10.944], [0.786, 3.398, 5.492], [4.138, 5.492, 11.412], [1.62, 2.454, 11.447], [1.293, 0.149, 14.318], [5.332, 8.541, 9.273], [10.192, 4.726, 10.236], [2.064, 4.099, 7.829], [3.888, 9.295, 9.485], [3.578, 8.622, 13.83], [1.741, 9.798, 5.856], [0.742, 5.473, 14.975], [8.673, 8.107, 7.298], [3.147, 9.31, 8.054], [2.569, 2.762, 12.698], [5.369, 2.0, 13.049], [5.862, 2.974, 11.864], [3.262, 2.797, 5.79], [2.335, 5.307, 8.9], [7.502, 7.725, 10.648], [5.305, 2.614, 10.367], [6.614, 3.553, 16.71], [10.005, 9.341, 13.077], [0.245, 10.005, 6.39], [3.965, 2.861, 25.618], [7.877, 4.557, 17.04], [5.14, 6.244, 21.953], [1.524, 2.86, 25.678], [9.238, 1.037, 21.471], [2.673, 4.61, 25.253], [9.173, 8.11, 23.664], [9.78, 5.402, 17.895], [0.084, 6.359, 24.154], [9.214, 9.865, 25.614], [5.544, 8.09, 20.183], [2.862, 7.663, 19.622], [2.634, 6.338, 21.773], [5.034, 9.882, 22.103], [10.499, 1.286, 19.934], [9.213, 2.864, 25.616], [6.772, 2.862, 25.671], [2.672, 1.11, 25.252], [6.453, 1.112, 23.853], [6.531, 10.453, 17.476], [7.919, 4.611, 25.245], [3.578, 4.514, 21.489], [1.523, 9.858, 25.677], [0.086, 2.862, 24.148], [9.176, 1.118, 23.66], [1.134, 2.967, 19.576], [3.842, 0.999, 21.561], [10.494, 8.061, 20.017], [5.071, 2.867, 21.952], [10.229, 4.873, 19.922], [2.672, 8.108, 25.254], [5.196, 7.429, 15.734], [1.249, 6.442, 20.28], [5.334, 6.362, 24.144], [6.448, 4.612, 23.854], [7.92, 8.111, 25.246], [8.396, 6.904, 18.028], [6.09, 2.769, 20.069], [3.925, 1.112, 23.666], [8.249, 9.709, 20.792], [6.772, 6.362, 25.67], [3.966, 9.864, 25.624], [9.29, 8.218, 21.591], [3.924, 8.116, 23.667], [3.969, 8.155, 21.429], [7.922, 1.112, 25.244], [1.201, 1.111, 23.862], [0.088, 9.859, 24.147], [10.42, 9.898, 22.096], [9.04, 4.771, 21.542], [2.514, 2.67, 21.248], [5.335, 2.862, 24.145], [7.581, 1.748, 20.736], [10.396, 6.338, 22.03], [10.015, 2.976, 21.947], [1.199, 4.612, 23.867], [1.525, 6.359, 25.684], [3.968, 6.362, 25.62], [0.182, 3.506, 17.767], [6.773, 9.862, 25.672], [4.87, 4.58, 19.921], [4.761, 1.206, 19.8], [9.17, 4.618, 23.661], [3.921, 4.616, 23.664], [9.214, 6.361, 25.625], [2.728, 9.888, 21.112], [1.201, 8.106, 23.865], [7.014, 6.462, 16.411], [5.334, 9.863, 24.148], [6.233, 6.12, 20.215], [2.337, 4.733, 19.711], [6.45, 8.113, 23.855], [10.133, 6.028, 16.025], [0.393, 8.633, 16.032], [7.279, 8.967, 18.869], [3.758, 4.12, 14.371], [4.944, 10.156, 15.338], [3.581, 0.658, 13.616], [8.047, 8.155, 15.679], [8.2, 7.564, 13.413], [4.288, 0.842, 17.401], [2.099, 9.653, 17.145], [5.462, 4.577, 16.12], [3.08, 5.944, 12.512], [7.58, 0.088, 15.469], [1.322, 9.868, 19.323], [8.53, 3.611, 13.928], [3.481, 6.178, 17.783], [0.854, 1.847, 16.22], [1.01, 6.464, 18.149], [9.447, 1.342, 13.948], [1.858, 7.931, 12.439], [9.776, 10.45, 16.598], [7.962, 6.711, 21.172], [2.276, 5.549, 15.588], [7.53, 5.726, 14.486], [5.833, 6.493, 18.181], [7.427, 4.382, 20.395], [0.384, 3.924, 14.623], [2.157, 1.767, 18.376], [3.252, 2.077, 15.529], [7.416, 3.314, 11.971]]}, "structure_after_r2SCAN": {"cell_angstrom": [10.5, 10.5, 31.0], "elements": "O O O O O Si Si O O O O O O O Si O O Si O O O Si Si Si Si O O Si O O O Si O Si O O O O O O O Si O O O Si O Si O O Si Si O O Si O Si O O Si Si O O O Si O Si O O Si O Si O O O O Hf Hf O Hf Hf O O O O O O O O Hf O O Hf Hf O Hf O Hf Hf O O O Hf O Hf Hf O Hf O Hf O O O O Hf O Hf Hf O Hf O Hf O Hf O O O O O O O O O O O O O O O Hf Hf Hf O O O Pm Pm Pm O Pm O Pm Pm O O O Pm Pm Pm Pm Pm O O Pm O O O O O O O O O O", "tags": "000100001100000111100001011101001111100100100110101111101101001110011110211212212211111222212122211111211222112122121222111211122212112221212112111111111111111111111111111111", "positions_angstrom": [[8.595, 2.858, 5.316], [7.49, 2.323, 7.626], [4.572, 2.184, 7.91], [5.27, 6.604, 10.973], [8.938, 7.068, 8.567], [7.246, 3.088, 6.217], [4.482, 1.883, 6.321], [7.182, 4.684, 6.499], [5.869, 3.176, 17.636], [4.264, 0.335, 9.859], [0.291, 10.341, 7.98], [3.583, 8.041, 5.864], [9.866, 8.601, 6.274], [5.073, 6.066, 6.428], [10.054, 2.414, 5.918], [0.457, 6.868, 13.51], [0.466, 3.71, 11.113], [4.14, 1.908, 9.507], [2.592, 2.282, 10.047], [5.875, 2.416, 5.637], [7.478, 7.368, 6.465], [3.532, 6.531, 6.468], [8.811, 2.454, 8.548], [6.123, 7.296, 9.826], [6.568, 6.095, 7.002], [9.028, 3.876, 9.398], [2.956, 8.572, 10.515], [5.029, 9.071, 14.38], [2.935, 6.519, 7.988], [3.355, 5.002, 10.092], [10.207, 0.818, 5.58], [3.209, 9.513, 6.451], [6.35, 9.323, 13.451], [-0.037, 0.636, 13.18], [9.796, 8.981, 10.146], [0.783, 1.156, 11.791], [9.016, 1.141, 9.502], [2.65, 5.409, 5.654], [6.499, 6.269, 8.623], [7.144, 2.906, 15.294], [4.184, 0.282, 6.076], [2.167, 3.931, 6.195], [0.828, 5.61, 9.394], [8.343, 9.506, 8.093], [10.048, 2.59, 7.528], [9.03, 7.504, 10.088], [4.894, 4.417, 12.234], [9.527, 10.202, 8.99], [9.489, 6.14, 10.907], [0.786, 3.398, 5.492], [4.116, 5.579, 11.412], [1.616, 2.545, 11.372], [1.153, 0.505, 14.305], [5.352, 8.57, 9.251], [10.168, 4.765, 10.17], [2.064, 4.099, 7.829], [3.896, 9.303, 9.476], [3.618, 9.09, 13.525], [1.741, 9.798, 5.856], [0.673, 5.812, 14.739], [8.673, 8.107, 7.298], [3.147, 9.31, 8.054], [2.526, 2.928, 12.627], [5.31, 1.997, 12.984], [5.798, 3.041, 11.875], [3.262, 2.797, 5.79], [2.335, 5.307, 8.9], [7.508, 7.764, 10.635], [5.277, 2.682, 10.354], [6.51, 3.954, 16.371], [9.983, 9.567, 13.104], [0.245, 10.005, 6.39], [3.864, 3.413, 25.224], [7.739, 4.97, 16.782], [5.063, 6.792, 21.536], [1.423, 3.413, 25.284], [9.107, 1.557, 21.093], [2.572, 5.162, 24.859], [9.072, 8.662, 23.27], [9.692, 5.805, 17.581], [-0.016, 6.911, 23.76], [9.113, 10.417, 25.22], [5.558, 8.648, 19.792], [2.863, 8.106, 19.212], [2.542, 6.871, 21.397], [4.943, 10.43, 21.712], [10.345, 1.771, 19.547], [9.112, 3.416, 25.223], [6.671, 3.414, 25.277], [2.571, 1.662, 24.858], [6.352, 1.664, 23.459], [6.44, 10.937, 17.205], [7.818, 5.164, 24.851], [3.494, 5.062, 21.114], [1.422, 10.41, 25.283], [-0.015, 3.414, 23.754], [9.075, 1.67, 23.266], [1.008, 3.46, 19.322], [3.724, 1.524, 21.188], [10.432, 8.606, 19.622], [4.976, 3.432, 21.569], [10.176, 5.394, 19.59], [2.571, 8.661, 24.86], [5.197, 7.767, 15.307], [1.175, 6.986, 19.891], [5.234, 6.914, 23.75], [6.348, 5.164, 23.46], [7.819, 8.663, 24.852], [8.285, 7.312, 17.764], [5.991, 3.309, 19.72], [3.824, 1.664, 23.272], [8.195, 10.235, 20.319], [6.672, 6.915, 25.276], [3.865, 10.416, 25.23], [9.197, 8.752, 21.189], [3.823, 8.668, 23.273], [3.945, 8.685, 21.003], [7.821, 1.664, 24.85], [1.1, 1.663, 23.468], [-0.013, 10.412, 23.753], [10.316, 10.432, 21.703], [8.946, 5.326, 21.164], [2.411, 3.222, 20.95], [5.234, 3.414, 23.751], [7.437, 2.294, 20.465], [10.309, 6.895, 21.641], [9.955, 3.509, 21.525], [1.098, 5.165, 23.473], [1.424, 6.912, 25.291], [3.867, 6.914, 25.227], [0.089, 3.918, 17.49], [6.672, 10.415, 25.278], [4.764, 5.134, 19.506], [4.67, 1.747, 19.465], [9.069, 5.17, 23.268], [3.82, 5.168, 23.27], [9.113, 6.913, 25.232], [2.662, 10.396, 20.7], [1.1, 8.658, 23.471], [6.938, 6.876, 16.093], [5.233, 10.415, 23.754], [6.174, 6.653, 19.791], [2.251, 5.234, 19.337], [6.35, 8.665, 23.461], [10.036, 6.441, 15.724], [0.096, 9.061, 15.854], [7.268, 9.42, 18.45], [3.563, 4.398, 14.268], [4.863, 10.495, 15.209], [3.417, 0.99, 13.67], [8.011, 8.585, 15.448], [8.164, 7.983, 13.25], [4.275, 1.313, 17.213], [1.739, 10.287, 16.907], [5.335, 4.912, 15.742], [3.09, 6.15, 12.492], [7.434, 0.531, 15.184], [1.167, 10.439, 19.07], [8.524, 3.955, 13.765], [3.367, 6.482, 17.557], [0.802, 2.038, 16.191], [0.91, 6.946, 17.791], [9.305, 1.633, 13.71], [1.956, 8.134, 12.409], [9.488, 10.853, 16.409], [7.88, 7.228, 20.815], [2.204, 5.89, 15.392], [7.577, 6.094, 14.221], [5.685, 6.986, 17.793], [7.349, 4.908, 19.994], [0.326, 4.254, 14.422], [2.084, 2.2, 18.21], [3.146, 2.427, 15.46], [7.334, 3.459, 11.952]]}, "notes_on_the_results": {"known_limit": "Where our DFT code holds a lanthanide's 4f shell in the core, it uses pslibrary's PAW files with an added f projector. That projector was set by agreement with VASP, so a repeat in VASP isn't wholly independent. "}, "run_times": ["melt and quench of 2 cells with the learned potential PET-MAD, 64 runs (174 atoms): 4,081 to 6,000 s each on 4 vCPUs (AMD EPYC).", "r²SCAN relaxation in our DFT code, 128 runs (174 atoms): 169 to 997 s each on 16 vCPUs (AMD EPYC, Intel Xeon).", "HSE06 single point in our DFT code, 4 runs (174 atoms): 548 to 1,548 s each on 16 vCPUs (AMD EPYC, Intel Xeon)."]}